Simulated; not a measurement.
{"formula": "Co2FeGa", "space_group": "Fm-3m", "property": "relaxed structure and ground state", "method": {"name": "PBEsol", "program": "dft", "in_general": "The crystal is relaxed with density functional theory in a plane-wave PAW code, using PBEsol, a GGA functional, with spin. DFT starts from a learned potential's guess (PET-MAD or PET-OMat) where that lies near the starting structure, and from the starting structure too where the guess goes far. A few collinear magnetic orders are tried wherever a moment survives, and the relaxation keeps the starting symmetry unless such an order lowers it. All this is at 0 K, for perfectly ordered crystals, without zero-point energy, spin–orbit coupling, a Hubbard U or long-range dispersion forces."}, "values": {"volume_Å3_per_atom": 11.19, "density_g_per_cm3": 9.03, "formation_energy_eV_per_atom": -0.231, "band_gap_eV": 0.0, "magnetic_order": "ferromagnetic", "net_spin_moment_μB_per_formula_unit": 4.99, "largest_atomic_spin_moment_μB": 2.73}, "structure": {"cell": {"a": 5.636}, "sites": [["Co", "8c", 0.25, 0.25, 0.25], ["Fe", "4a", 0, 0, 0], ["Ga", "4b", 0.5, 0.5, 0.5]], "relaxed_in": "PBEsol", "starting_structure": "a measured one from the Crystallography Open Database", "before_relaxation": {"space_group": "Fm-3m", "cell": {"a": 5.737}, "sites": [["Co", "8c", 0.25, 0.25, 0.25], ["Fe", "4a", 0, 0, 0], ["Ga", "4b", 0.5, 0.5, 0.5]]}}, "measured": ["Measured at an unlisted temperature: a = 5.737 Å (Buschow et al., Journal of Magnetism and Magnetic Materials 38, 1, 1983; COD 1524168). The relaxed volume is 5.2% smaller."], "notes_on_the_results": {"notes": ["Relaxed Co₂FeGa: space group Fm-3m, 4 atoms in the primitive cell, 11.19 Å³ per atom, 9.03 g/cm³", "Neighbours: Co has 4 Ga at 2.44 Å, 4 Fe at 2.44 Å and 6 Co at 2.82 Å. Fe has 8 Co at 2.44 Å and 6 Ga at 2.82 Å. Ga has 8 Co at 2.44 Å and 6 Fe at 2.82 Å. The shortest Fe–Fe distance is 3.99 Å and Ga–Ga 3.99 Å.", "Formation energy: −0.231 eV per atom, from ferromagnetic hcp Co (space group P6_3/mmc), hcp Fe (space group P6_3/mmc, antiferromagnetic in PBEsol, unlike the real metal; PBEsol puts this form 37 meV per atom lower than bcc Fe) and α-Ga (space group Cmce).", "Magnetism: ferromagnetic, with a net moment of 4.99 μB per formula unit (μ₀M = 1.300 T). The moments within atomic spheres, whose radii are about 0.4 of each atom's shortest bond and so grow with it, are Co 1.20, Fe 2.73, Ga −0.03 μB.", "This is the lowest state found from nine collinear starts. On the structure relaxed from parallel spins, rougher runs with fewer k-points give the states these energies in meV per Co or Fe atom, by the share of pairs that are opposed: parallel, 0; 1/4 of Co–Fe at 2.44 Å, 1/3 of Co–Co at 2.82 Å and half of Fe–Fe at 3.99 Å (0.9 μB on Co), +115; 1/4 of Co–Fe at 2.44 Å, half of Co–Co at 2.82 Å and half of Fe–Fe at 3.99 Å (0.8 μB on Co), +135. With each relaxed and with the full k-points, the best other state of short period lies 133 meV per Co or Fe atom higher. An order that turns over less often, as with two layers up and two down, or unevenly, as with one spin in four, lies closer to parallel spins, at +115 meV per Co or Fe atom in the rougher runs, but isn't counted as the best other state. The list leaves out further states, from +155 up.", "Band gap (PBEsol): none, so it is a metal. Its electrons could fill whole bands, but these overlap the next by at least 1.50 eV. The density of states at the Fermi level, averaged over about 0.1 eV, is 0.26 per eV per atom. Its spin polarisation is 62%, in favour of the majority spin."]}, "run_times": {"this_calculation": ["PBEsol single point, 8 runs: from 3 s (4 atoms, 9×9×9 k-mesh, light settings) to 24 s (8 atoms, 1,323 k-points, spin-polarised) on 4 vCPUs (Intel Xeon), summing to 69 s.", "PBEsol relaxation, 2 runs (4 atoms, spin-polarised): 10 s (9×9×9 k-mesh, 6 steps) and 18 s (17×17×17 k-mesh, 5 steps) on 4 vCPUs (Intel Xeon).", "PBEsol relaxation (8 atoms, 500 k-points, spin-polarised, 6 steps): 6 s on 16 vCPUs (Intel Xeon).", "PBEsol single point, 3 runs (spin-polarised, light settings): from 7 s (4 atoms, 9×9×9 k-mesh) to 30 s (8 atoms, 512 k-points) on 4 vCPUs (Intel Xeon), summing to 60 s.", "PBEsol single point (16 atoms, 256 k-points, spin-polarised, light settings): 18 s on 16 vCPUs (AMD EPYC).", "PBEsol single point with band energies (4 atoms, 17×17×17 k-mesh, bands at 177 k-points, spin-polarised): 18 s on 4 vCPUs (Intel Xeon).", "Together these used 18 vCPU-minutes."]}}